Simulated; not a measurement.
{"formula": "PdAs2O6", "space_group": "P-31m", "property": "Bader charges", "method": {"name": "r²SCAN, with Bader's analysis of the density", "program": "our DFT code", "known_error": "In our tests on over 100 crystals, our DFT code's and VASP's mean charges of an element differed by 0.01 e in the median, and by about 0.3 e at most, in perchlorates, where our DFT code's match a calculation with all the electrons."}, "notes": ["A Bader charge is not an oxidation state: in a salt it's usually smaller, and in an alloy it also counts how the atoms share the space.", "Our own script averages the atoms' charges, and gives any maximum of the density on a bond between two like atoms of a non-metal or metalloid to those atoms.", "The remaining notes are on the crystal's structure and ground state.", "r²SCAN can choose the wrong magnetic order, or give one to a crystal that really has none."], "caution": "The crystal's structure or ground state is in some doubt; see the notes after the results.", "structure": {"cell": {"a": 4.842, "c": 4.688}, "sites": [["Pd", "1a", 0, 0, 0], ["As", "2d", "1/3", "2/3", 0.5], ["O", "6k", 0.3719, 0, 0.2838]], "relaxed_in": "r²SCAN", "starting_structure": "a calculated one from the Materials Project"}, "values": {"mean_charges_e": {"Pd": 1.24, "As": 2.87, "O": -1.16}, "mean_basin_volumes_Å3": {"Pd": 14.4, "As": 5.9, "O": 11.5}}, "ground_state": {"method": "r²SCAN", "program": "our DFT code", "energy_above_hull_meV_per_atom": 0, "magnetic_order": "antiferromagnetic"}, "notes_on_the_results": {"notes": ["The remaining notes are on the crystal's structure and ground state.", "Without a U, the gap in r²SCAN of a compound with moments on an open d shell can be several times too narrow."]}, "run_times": {"this_property": ["Our DFT code, r²SCAN single point with Bader charges (18 atoms, 256 k-points, spin-polarised): 12 s on 16 vCPUs (Intel Xeon)."]}}